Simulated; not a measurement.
{"formula": "Zr2FeNiSb2", "space_group": "I-42d", "property": "effective masses", "method": {"name": "r²SCAN without spin–orbit coupling or phonons, as the bare bands' conductivity masses, averaged over each edge's carriers at 300 K", "program": "The DFT code and BoltzTraP2 26.3.1", "known_error": "We have no test on the edges of a gap that may lie between d levels, whose masses depend strongly on the functional."}, "notes": ["A carrier's mass is the harmonic mean over directions.", "The distance to the next band is the least at one k-point, among the states within 0.1 eV of the edge.", "Spin–orbit coupling on its heavy atoms can change the masses markedly.", "Spin–orbit coupling splits a degenerate valence top, and can make the holes' density-of-states mass lighter.", "Coordinates of k are in the reciprocal axes of the conventional cell."], "caution": "The crystal's structure or ground state is in some doubt; see the notes after the results.", "structure": {"cell": {"a": 6.092, "c": 12.17}, "sites": [["Zr", "8d", 0.246, 0.25, 0.125], ["Fe", "4a", 0, 0, 0], ["Ni", "4b", 0, 0, 0.5], ["Sb", "8d", 0.7548, 0.25, 0.125]], "relaxed_in": "r²SCAN", "starting_structure": "a calculated one from the Open Quantum Materials Database"}, "values": {"electron_mass_mₑ": 0.97, "electron_masses_by_direction_mₑ": {"in the ab plane": 0.85, "along c": 1.4}, "electron_density_of_states_mass_mₑ": 1.5, "effective_density_of_conduction_states_at_300_K_per_cm3": 4.6e+19, "conduction_bottom_at": "near k = (0, 0, 0.74)", "distance_to_the_next_conduction_band_eV": 0.0, "hole_mass_mₑ": 1.9, "hole_masses_by_direction_mₑ": {"in the ab plane": 1.3, "along c": 13}, "hole_density_of_states_mass_mₑ": 6.7, "effective_density_of_valence_states_at_300_K_per_cm3": 4.4e+20, "valence_top_at": "zone-boundary point k = (0.5, 0.5, 0)", "distance_to_the_next_valence_band_eV": 0.0}, "ground_state": {"method": "r²SCAN", "program": "dft", "energy_above_hull_meV_per_atom": 0, "magnetic_order": "none"}, "notes_on_the_results": {"notes": ["Two bands meet at the valence top, to within 5 meV.", "The remaining notes are on the crystal's structure and ground state.", "Without spin–orbit coupling, a narrow gap in r²SCAN of a compound of Sb, Te, Hg or Tl can be too wide as well as too narrow."]}, "run_times": {"this_property": ["r²SCAN single point with band energies, 2 runs (12 atoms, 5×5×5 k-mesh): 24 s (bands at 30 k-points) and 24 s (bands at 26 k-points) on 4 vCPUs (AMD EPYC).", "r²SCAN single point with band energies, 4 runs (12 atoms, 5×5×5 k-mesh): from 23 s (bands at 320 k-points) to 28 s (bands at 246 k-points) on 16 vCPUs (AMD EPYC), summing to 1.7 min.", "BoltzTraP2, band interpolation and Boltzmann transport (12 atoms, 6 bands, 447 irreducible k-points): 15 s on 4 vCPUs (AMD EPYC).", "Together these used 31 vCPU-minutes."]}}